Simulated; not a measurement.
{"formula": "Zr4Co7Ge6", "space_group": "Im-3m", "property": "plasma frequency and Fermi velocity", "method": {"name": "r²SCAN", "program": "The DFT code and BoltzTraP2 26.3.1", "known_error": "In our tests on 28 metals, its plasma frequencies missed the measured ones by 13% in the median and were mostly too high, most of all in the magnets Fe and FeSn, at 1.7 and 2.6 times the measured."}, "notes": ["BoltzTraP2 interpolated the bands from 94 irreducible k-points. The sums over the Fermi surface are at 300 K, without spin–orbit coupling, averaged over magnetic domains. The plasma frequency is Drude's, unscreened. All electrons are taken to have one mean free path λ, which isn't calculated. Correlations that make electrons heavier are left out.", "These are the figures of the magnetic order that is given, and can change much with that order.", "The remaining notes are on the crystal's structure and ground state.", "r²SCAN can give a metal moments that are too large, or that the real one lacks, and can choose the wrong order."], "caution": "The crystal's structure or ground state is in some doubt; see the notes after the results.", "structure": {"cell": {"a": 7.852}, "sites": [["Zr", "8c", 0.25, 0.25, 0.25], ["Co", "2a", 0, 0, 0], ["Co", "12d", 0.25, 0, 0.5], ["Ge", "12e", 0.3171, 0, 0]], "relaxed_in": "r²SCAN", "starting_structure": "a calculated one from the Materials Project"}, "values": {"plasma_frequency_eV": 1.38, "rms_fermi_velocity_1e5_m_per_s": 1.55, "resistivity_times_mean_free_path_1e-16_ohm_m2": 44.5, "spin_polarisation_of_current_percent": 96}, "ground_state": {"method": "r²SCAN", "program": "dft", "energy_above_hull_meV_per_atom": 0, "magnetic_order": "ferrimagnetic"}, "notes_on_the_results": {"notes": ["The mean plasma frequency is 1.36 eV for the majority spin and 0.20 eV for the minority spin, which add in squares. In these sums the two spins have 0.42 and 0.01 states per eV and atom, with root-mean-square velocities of 1.56 and 1.49 × 10⁵ m/s. With one relaxation time, the current's spin polarisation is 96%, in favour of the majority spin.", "The remaining notes are on the crystal's structure and ground state.", "A non-collinear magnetic order, of which none was calculated, is likely to be lower.", "In its magnetic order, a distortion strains the crystal by up to 0.4% and shifts atoms by up to 0.02 Å, which is averaged out in the structure that is given."]}, "run_times": {"this_property": ["r²SCAN single point with band energies, 3 runs (17 atoms, 8×8×8 k-mesh, spin-polarised): from 29 s (bands at 40 k-points) to 62 s (bands at 320 k-points) on 16 vCPUs (AMD EPYC), summing to 2.1 min.", "BoltzTraP2, band interpolation and Boltzmann transport, 2 runs (17 atoms, 12 bands): 4 s (40 irreducible k-points) and 5 s (94 irreducible k-points) on 4 vCPUs (Intel Xeon).", "Together these used 34 vCPU-minutes."]}}